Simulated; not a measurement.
{"material": "rutile TiO₂ with 2 Mg for Ti and 2 O vacancies in 8 formula units, in the lowest arrangement found, stress-free", "wanted": "its energy against competing phases", "series": ["rutile TiO₂ with n times 1 Mg for Ti and 1 O vacancy, in the lowest arrangement found, stress-free: the share changes", "rutile TiO₂ with 2 M for Ti and 2 O vacancies in 8 formula units, in the lowest arrangement found, stress-free: M changes"], "method": "Plane-wave PAW DFT in VASP 6.6.1 (a patched build, r10), at 0 K and without spin, in a neutral periodic cell, Ti₆Mg₂O₁₄. It has a cutoff of 600 eV, mostly the GW potentials, a correction for Pulay stress, and 16 k-points, moved a quarter of a step off Γ. The learned potential PET-MAD relaxed all 96 distinct arrangements of the added and missing atoms. It then searched for distortions from 222 shaken starts, and PBEsol relaxed its lowest 4 minima and went on from the lowest. The arrangements had two searches, of which the second and longer favoured symmetric ones, and replaced the first only if PBEsol put it 3 meV per formula unit lower. As the cell repeats, its added Mg atoms form endless rows of sites under 4.7 Å apart. Each functional relaxed the atoms and the lattice itself, and went on downhill wherever a vibration at Γ was unstable, alone or with a strain, whose stiffness was taken from the learned potential. So only distortions with this cell's period were tried. Each other phase has its own search and relaxations, in a cell and on a k-mesh of its own. The α-PbO₂-type and brookite cells had no test of their vibrations in DFT. For the brookite cell, each functional relaxed PBEsol's lowest form and at least one other, which PBEsol put within 20 meV per formula unit of its lowest, or within 5 meV for each 1% less volume, and which was over 2% denser or the first search's lowest. Each kept its own lowest that was still that phase. HSE06's energies are for the r²SCAN+rVV10 structures, as PBEsol's on a fine k-mesh plus the hybrid's change from it on a coarse one.", "definitions": "A formula unit is that of the undoped host, TiO₂, with its share of any added or missing atoms. Energies have no zero-point or thermal part, and no surfaces. A cell's framework is the bonds of the cations on Ti's sites, up to 1.3 times each one's mean length. The cell counts as its phase while it keeps most of the ideal framework's bonds, gains few others, and keeps roughly its shape, so it may be tilted, distorted, or rebuilt around a dopant. Coordinations are Hoppe's effective ones.", "known_errors": ["Against measurements, where the first method is judged by marks that were set beforehand.", "The enthalpy from undoped rutile to anatase, brookite and α-PbO₂-type TiO₂, in r²SCAN+rVV10, PBEsol, the LDA and HSE06: 3 changes are off by 169%, 287%, 240% and 305% of their mean size (mark 50%); the sign is right in 0, 0, 0 and 0 of 3 (mark 100%). That misses.", "Every method here puts undoped anatase, brookite and α-PbO₂-type TiO₂ below rutile, though all three are measured to lie above it.", "In four cases, finer k-meshes moved these energies by up to 1.5 meV per formula unit (6% of that difference), and HSE06's by up to 4 meV (1% of that one).", "A doped cell is one arrangement, and not an average over them. So the arrangement, and the cell's shape, can decide the sign of a change, and of a trend with the share.", "The learned potential slightly favours polar forms. Of the first 135 cells that were searched again from another seed, two ended lower, by 1 and 4 meV per formula unit. "], "doubts": ["Some of these results are doubtful; see the notes after them."], "the anatase phase's energy over the rutile one's, in meV per formula unit": {"r²SCAN+rVV10": -217.5, "PBEsol": -222.1, "LDA": -204.4, "HSE06": -259.9, "methods_agree_on_the_sign": "yes"}, "the α-PbO₂-type phase's energy over the rutile one's, in meV per formula unit": {"r²SCAN+rVV10": -70.6, "PBEsol": -61.4, "LDA": -81.7, "HSE06": -44.6, "methods_agree_on_the_sign": "yes"}, "the brookite phase's energy over the rutile one's, in meV per formula unit": {"r²SCAN+rVV10": -121.6, "PBEsol": -139.2, "LDA": -133.1, "HSE06": -153.0, "methods_agree_on_the_sign": "yes"}, "changes": {"from": "rutile TiO₂, stress-free", "the anatase phase's energy over the rutile one's, in meV per formula unit": {"r²SCAN+rVV10": -213.2, "PBEsol": -159.3, "LDA": -169.8, "HSE06": -168.6, "methods_agree_on_the_sign": "yes"}, "the α-PbO₂-type phase's energy over the rutile one's, in meV per formula unit": {"r²SCAN+rVV10": -44.0, "PBEsol": -39.0, "LDA": -53.2, "HSE06": -38.4, "methods_agree_on_the_sign": "yes"}, "the brookite phase's energy over the rutile one's, in meV per formula unit": {"r²SCAN+rVV10": -105.9, "PBEsol": -97.9, "LDA": -101.7, "HSE06": -112.2, "methods_agree_on_the_sign": "yes"}}, "each_phase_in_r²SCAN+rVV10": {"rutile": {"space_group": "P1", "a_b_c_A": [4.638, 4.557, 3.044], "volume_per_formula_unit_A3": 32.15, "mean_bond_A_and_coordination": {"Ti": [1.893, 4.8], "Mg": [2.032, 5.0]}, "framework's_bonds": {"ideal": 42, "lost": 0, "new": 0}, "largest_shift_from_an_ideal_site_A": 0.65, "HSE06_gap_eV": 4.22}, "anatase": {"space_group": "P2_1", "a_b_c_A": [3.439, 3.818, 10.171], "volume_per_formula_unit_A3": 33.37, "mean_bond_A_and_coordination": {"Ti": [1.875, 4.6], "Mg": [2.073, 5.4]}, "framework's_bonds": {"ideal": 42, "lost": 2, "new": 4}, "largest_shift_from_an_ideal_site_A": 1.39, "HSE06_gap_eV": 5.03}, "α-PbO₂-type": {"space_group": "P1", "a_b_c_A": [4.837, 5.076, 5.065], "volume_per_formula_unit_A3": 30.64, "mean_bond_A_and_coordination": {"Mg": [2.037, 4.9], "Ti": [1.919, 5.2]}, "framework's_bonds": {"ideal": 42, "lost": 2, "new": 4}, "largest_shift_from_an_ideal_site_A": 1.05, "HSE06_gap_eV": 4.51}, "brookite": {"space_group": "P-1", "a_b_c_A": [10.155, 5.292, 5.141], "volume_per_formula_unit_A3": 33.41, "mean_bond_A_and_coordination": {"Ti": [1.913, 5.1], "Mg": [2.011, 4.6]}, "framework's_bonds": {"ideal": 42, "lost": 2, "new": 4}, "largest_shift_from_an_ideal_site_A": 1.51, "HSE06_gap_eV": 4.55}}, "notes_on_the_results": {"doubts": ["From some starts the learned potential relaxed the rutile cell into another structure, which it put about 194 meV per formula unit lower, so that cell is probably only metastable.", "From some starts the learned potential relaxed the anatase cell into another structure, which it put about 8 meV per formula unit lower, so that cell is probably only metastable.", "The anatase cell is partly rebuilt, since its framework has 4 bonds that the ideal phase lacks.", "From some starts the learned potential relaxed the α-PbO₂-type cell into another structure, which it put about 184 meV per formula unit lower, so that cell is probably only metastable.", "The α-PbO₂-type cell is partly rebuilt, since its framework has 4 bonds that the ideal phase lacks.", "The brookite cell is partly rebuilt, since its framework has 4 bonds that the ideal phase lacks."]}, "run_times": ["a search with the learned potential PET-MAD, 4 runs (22 atoms): 165 to 340 s each on 16 vCPUs (AMD EPYC, Intel Xeon).", "a search with the learned potential PET-MAD, 4 runs (22 atoms): 271 to 508 s each on 32 vCPUs (AMD EPYC).", "PBEsol permittivity and Born charges by perturbation theory in Quantum ESPRESSO (22 atoms): 1,953 s on 16 vCPUs (AMD EPYC).", "PBEsol forces on displaced atoms in Quantum ESPRESSO, 3 runs (22 atoms): 715 to 804 s each on 16 vCPUs (AMD EPYC).", "a relaxation with the learned potential PET-MAD, 3 runs (22 atoms): 34 to 50 s each on 8 vCPUs (AMD EPYC, Intel Xeon)."]}